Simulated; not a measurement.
{"formula": "Sr3CaN2Cl2", "space_group": "Cm", "property": "spin–orbit splittings at the band edges", "method": {"name": "r²SCAN with spin–orbit coupling", "program": "dft", "known_error": "In our tests on 11 semiconductors with no atom heavier than tellurium, r²SCAN's split-off energies were typically 5% under the measured ones (in Carrier and Wei, arXiv:cond-mat/0403409), while its gaps are usually too narrow, and its spin splittings have had only one test against measurement (Sakano et al., arXiv:1205.3005)."}, "notes": ["The bands, and so the gap, were made self-consistent with spin–orbit coupling, with no atom moved.", "Coordinates of k are in the reciprocal axes of the conventional cell.", "The remaining notes are on the crystal's structure and ground state.", "The gap in r²SCAN is typically 20 to 30% too narrow, by our tests."], "structure": {"cell": {"a": 14.048, "b": 3.827, "c": 6.634, "beta": 98.98}, "sites": [["Sr", "2a", 0, 0, 0], ["Sr", "2a", 0.1959, 0, 0.7326], ["Sr", "2a", 0.5031, 0, 0.4993], ["Ca", "2a", 0.6852, 0, 0.2241], ["N", "2a", 0.1004, 0, 0.3594], ["N", "2a", 0.5983, 0, 0.8719], ["Cl", "2a", 0.3411, 0, 0.123], ["Cl", "2a", 0.846, 0, 0.6058]], "relaxed_in": "r²SCAN", "starting_structure": "a calculated one from the Materials Project"}, "values": {"r²SCAN_gap_without_the_coupling_eV": 2.29, "r²SCAN_gap_with_the_coupling_eV": 2.28, "valence_top_at": "near k = (0.68, 0.47, −0.52)", "conduction_bottom_at": "zone-boundary point k = (1, 0, 0)", "valence_spin_splitting_meV": 3, "valence_spin_splitting_coefficient_α_eV_Å": "under 0.05", "conduction_spin_splitting_meV": 0, "conduction_spin_splitting_coefficient_α_eV_Å": "under 0.05"}, "ground_state": {"method": "r²SCAN", "program": "dft", "energy_above_hull_meV_per_atom": 13, "magnetic_order": "none"}, "notes_on_the_results": {"notes": ["Without the coupling, neither edge is a threefold level that lies clear of the other bands, so no split-off energy is given.", "Spins at the valence edge: the band's two branches lie 3.3 meV apart. The edge lies 0.095 Å⁻¹ from the zone-boundary point k = (0.5, 0.5, −0.5), where time reversal makes them meet, and under 1 meV higher than the band there. Near that point they have no splitting that is linear in k, or one with a coefficient under 0.05 eV Å. The fit gives about 0.025, which is too small to be resolved here.", "Spins at the conduction edge: the band's two branches lie within 1 meV of each other. Near the zone-boundary point k = (1, 0, 0) they have no splitting that is linear in k, or one with a coefficient under 0.05 eV Å."]}, "run_times": {"this_property": ["r²SCAN+SOC single point with band energies (8 atoms, 60 k-points, with a search for the band edges over many further k-points): 30 s on 16 vCPUs (Intel Xeon)."]}}